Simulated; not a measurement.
{"formula": "Sc4Pt2In5", "space_group": "P2/m", "property": "electric field gradients and quadrupole couplings", "method": {"name": "r²SCAN", "program": "dft", "known_error": "These runs use's own PAW data, which differ from the ground state's."}, "notes": ["The gradients are for atoms at rest. Vzz is the tensor's principal value of largest size. A coupling is the size of eQVzz/h, for the isotope's tabulated quadrupole moment Q (Stone, IAEA, INDC(NDS)-0833, 2021). A site's number counts its element's sites in the structure's order.", "Spin–orbit coupling is left out, which can move the gradients at and beside Pt and In. In our tests it moved some heavy elements' by next to nothing, and Bi's in Bi₂Se₃ by over half.", "We haven't compared a gradient at Pt with measurement, so the known error doesn't cover it."], "values": {"sites": {"Sc1": {"Vzz_1e21_V_per_m2": 1.65, "asymmetry": 0.59, "isotope": "45Sc", "quadrupole_coupling_size_MHz": 8.79, "highest_NQR_line_MHz": 1.82}, "Sc2": {"Vzz_1e21_V_per_m2": 3.14, "asymmetry": 0.1, "isotope": "45Sc", "quadrupole_coupling_size_MHz": 16.7, "highest_NQR_line_MHz": 3.58}, "Pt": {"Vzz_1e21_V_per_m2": 32.0, "asymmetry": 0.51, "Vzz_axis": "along b"}, "In1": {"Vzz_1e21_V_per_m2": -16.0, "asymmetry": 0.38, "isotope": "115In", "quadrupole_coupling_size_MHz": 299, "highest_NQR_line_MHz": 49.2}, "In2": {"Vzz_1e21_V_per_m2": -12.6, "asymmetry": 0.18, "isotope": "115In", "quadrupole_coupling_size_MHz": 236, "highest_NQR_line_MHz": 39.2}, "In3": {"Vzz_1e21_V_per_m2": -12.1, "asymmetry": 0.36, "isotope": "115In", "quadrupole_coupling_size_MHz": 226, "highest_NQR_line_MHz": 37.2}}}, "structure": {"cell": {"a": 7.542, "b": 3.335, "c": 9.405, "beta": 94.17}, "sites": [["Sc", "2m", 0.288, 0, 0.5642], ["Sc", "2m", 0.3111, 0, 0.1456], ["Pt", "2n", 0.4213, 0.5, 0.3601], ["In", "1b", 0, 0.5, 0], ["In", "2n", 0.0385, 0.5, 0.3302], ["In", "2n", 0.3425, 0.5, 0.8604]], "relaxed_in": "r²SCAN", "starting_structure": "a calculated one from the Alexandria database"}, "ground_state": {"method": "r²SCAN", "program": "dft", "energy_above_hull_meV_per_atom": 23, "magnetic_order": "none"}, "notes_on_the_results": {"notes": ["By Löwdin's projections in the DFT code, Pt's d orbitals hold 8.99 electrons, and dxy + dx²−y² − (dxz + dyz)/2 − dz² is −0.03, with z along the axis of Vzz. These counts move charge from anions to cations, so they compare only between sites with like neighbours, and to about 0.03 electron. A positive imbalance makes Vzz more positive, but uneven p orbitals, which aren't counted, often outweigh it.", "The gradient at Pt is what is left of large parts that cancel.", "At Sc1, Sc2, In1, In2 and In3, a coarser mesh of k-points may change the gradient by up to a quarter, or by 0.04 × 10²¹ V/m² where it is small."]}, "run_times": {"this_property": ["r²SCAN single point with electric field gradients (11 atoms, 780 k-points): 43 s on 4 vCPUs (AMD EPYC).", "r²SCAN single point with electric field gradients on a coarser k-mesh as a check (11 atoms, 360 k-points): 34 s on 4 vCPUs (Intel Xeon).", "r²SCAN single point (11 atoms, 360 k-points): 16 s on 16 vCPUs (AMD EPYC).", "Together these used 9.4 vCPU-minutes."]}}